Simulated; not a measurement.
{"formula": "IrPTe", "space_group": "Pbca", "property": "Mössbauer parameters", "of": {"nucleus": "193Ir"}, "method": {"name": "r²SCAN", "program": "dft", "known_error": "These runs use's own PAW data, which differ from the ground state's."}, "notes": ["Spin–orbit coupling is left out, which can move the gradients at and beside Ir and Te. In our tests it moved some heavy elements' by next to nothing, and Bi's in Bi₂Se₃ by over half.", "Where the asymmetry is near 1, the signs and Vzz's axis say little.", "The remaining notes are on the crystal's structure and ground state.", "A real form can lie above another if it is made at high pressure or temperature. DFT can also misrank two forms, as r²SCAN puts rutile above anatase, and hcp Co above bcc."], "caution": "The crystal's structure or ground state is in some doubt; see the notes after the results.", "values": {"sites": {"Ir": {"isomer_shift_mm_per_s": -0.11, "quadrupole_splitting_mm_per_s": -1.49, "Vzz_1e21_V_per_m2": -8.53, "asymmetry": 0.93, "Vzz_axis": "at 58° to its shortest bond (to P)"}}}, "structure": {"cell": {"a": 6.069, "b": 6.089, "c": 12.305}, "sites": [["Ir", "8c", 0.0209, 0.174, 0.1418], ["P", "8c", 0.123, 0.5455, 0.1898], ["Te", "8c", 0.1197, 0.2112, 0.9271]], "relaxed_in": "r²SCAN", "starting_structure": "a calculated one from the Materials Project"}, "ground_state": {"method": "r²SCAN", "program": "dft", "energy_above_hull_meV_per_atom": 36, "magnetic_order": "none"}, "notes_on_the_results": {"notes": ["The parameters are for atoms at rest. Velocities are for the γ ray of 73 keV. The splitting has the sign of eQVzz, for the ground level's tabulated quadrupole moment Q of +751 mb (Stone, IAEA, INDC(NDS)-0833, 2021).", "By Löwdin's projections in the DFT code, Ir's d orbitals hold 8.06 electrons, and dxy + dx²−y² − (dxz + dyz)/2 − dz² is −0.09, with z along the axis of Vzz. These counts move charge from anions to cations, so they compare only between sites with like neighbours, and to about 0.03 electron. A positive imbalance makes Vzz more positive, but uneven p orbitals, which aren't counted, often outweigh it.", "The isomer shift is against Ir metal, from the density at the nucleus by a straight line that is fitted to the measured shifts of 7 sites. So few sites make the known error itself unsure, and five of them are complex ions, which we calculated in salts of our own choice.", "The remaining notes are on the crystal's structure and ground state.", "Another structure of this formula, one built by analogy with a form of IrAsTe, in space group P2_13, lies 28 meV per atom below the crystal.", "Without spin–orbit coupling, a narrow gap in r²SCAN of a compound of Sb, Te, Hg or Tl can be too wide as well as too narrow."]}, "run_times": {"this_property": ["r²SCAN single point with electric field gradients (24 atoms, 100 k-points): 25 s on 4 vCPUs (Intel Xeon).", "r²SCAN single point (24 atoms, 100 k-points): 14 s on 16 vCPUs (AMD EPYC).", "Together these used 5.4 vCPU-minutes."]}}